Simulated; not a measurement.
{"formula": "Eu2PtN2", "space_group": "I4/mmm", "property": "band gap", "method": {"name": "HSE06, without phonons or spin–orbit coupling", "program": "dft", "known_error": "In our tests HSE06 left no gap in two magnets that are measured to have one of about 1 eV or more."}, "notes": ["The calculation keeps the crystal's symmetry, so it could miss a gap that needs orbitals or charges to order, or atoms to pair.", "Spin–orbit coupling, which is left out, can open a gap in a partly filled 4d or 5d shell.", "The remaining notes are on the crystal's structure and ground state.", "r²SCAN puts Eu's filled 4f levels too high, which narrows the gap of a compound of divalent Eu or closes it, and its volume can be 5% too small. It also binds trivalent Eu too weakly, by about 0.6 eV for each Eu atom beyond its usual error, in our test against measurement.", "r²SCAN can give a metal moments that are too large, or that the real one lacks, and can choose the wrong order."], "caution": "Some of these results are doubtful; see the notes after them.", "values": {"band_gap_eV": 0.0}, "structure": {"cell": {"a": 3.608, "c": 12.578}, "sites": [["Eu", "4e", 0, 0, 0.3491], ["Pt", "2a", 0, 0, 0], ["N", "4e", 0, 0, 0.1607]], "relaxed_in": "r²SCAN", "starting_structure": "a calculated one, made by putting other elements into a structure from the Materials Project or the Crystallography Open Database and relaxing it with the learned potential PET-OMat"}, "ground_state": {"method": "r²SCAN", "program": "dft", "energy_above_hull_meV_per_atom": 0, "band_gap_eV": 0.0, "band_gap_with_spin_orbit_eV": 0.0, "magnetic_order": "ferrimagnetic"}, "notes_on_the_results": {"notes": ["It isn't counted as a half-metal in HSE06: the minority spin has a gap of 0.19 eV, but the Fermi level lies at or beyond its upper edge.", "HSE06's state is the lower of two that were found with the d or f orbitals filled differently, by 145 meV per atom.", "The remaining notes are on the crystal's structure and ground state.", "Its Eu has a moment of about 6 μB, which marks it as trivalent, or nearly so. The real trivalent ion has no moment in its ground state, since its orbital moment, which is left out here, cancels its spin. r²SCAN also puts its one empty majority-spin 4f level at or just above the Fermi level, which closes any real gap or makes it far too narrow.", "Spin–orbit coupling takes the ground state's density of states at the Fermi level from 0.75 to 0.93 per eV per atom. So large a change may come from a sharp peak, and is then unreliable."]}, "run_times": {"this_property": ["HSE06 single point with band energies (5 atoms, 243 k-points, bands at 10 k-points, spin-polarised): 3.2 min on 16 vCPUs (Intel Xeon).", "PBEsol+U single point (5 atoms, 32 k-points, spin-polarised): 7 s on 4 vCPUs (Intel Xeon).", "PBEsol+U search for the lowest filling of the orbitals (5 atoms, 32 k-points, spin-polarised, light settings): 96 s on 4 vCPUs (Intel Xeon).", "PBEsol+U single point (5 atoms, 32 k-points, spin-polarised): 6 s on 4 vCPUs (Intel Xeon).", "HSE06 single point with band energies (5 atoms, 243 k-points, bands at 10 k-points, spin-polarised): 50 s on 16 vCPUs (Intel Xeon).", "Together these used 72 vCPU-minutes."]}}